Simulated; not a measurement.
{"title": "Infrared bands of the groups that end fluorinated anatase TiO₂(001), with 4.7 terminal F per nm²", "sort": "a face's ending", "surface": "fluorinated anatase TiO₂(001), with 4.7 terminal F per nm²", "series": [{"series": "faces that are ended with F", "what_changes": "the surface", "here": "fluorinated anatase TiO₂(001), with 4.7 terminal F per nm²"}], "method": {"structures": "The slab was cut from the bulk crystal, with 4 trilayers, of which the lowest 2 are held. In every third row of its Ti–O–Ti bridges each O was exchanged for two F, at places that were sought with the learned potential PET-MAD and ranked in r²SCAN+rVV10. Its back has the same ending, which is held too. The spacing of the opened rows is this cell's, and the slab leaves out the real clean face's reconstruction. r²SCAN+rVV10 in our DFT code relaxed the slab. The periodic cell is 11.33 by 11.33 Å at 90°, with about 10 Å of vacuum along z. For this record each method relaxed all but the 57 held atoms again, in that same cell, by our quasi-Newton optimiser on VASP's forces, to 0.015 eV/Å unless a doubt says otherwise.", "dft": "Plane-wave PAW DFT in VASP 6.6.1, with a cutoff of 520 eV, a 2×2 mesh of k-points shifted from Γ by 0.5 and 0.5 of a step, Gaussian smearing of 0.01 eV, a dipole correction, and no spin unless a note says so. A value is r²SCAN+rVV10's unless it names another method.", "vibrations": "Each method's force constants are from central differences of its forces, at ±0.03 Å, or ±0.015 Å for an H on C, N, O, F or another H. Only the atoms whose positions are listed move: the top's ending groups, and usually the atoms that hold them. The others are held in place, and atoms that a translation of the slab relates share their constants.", "bands": "A band gathers nearby modes with one assignment, and gives their summed intensity and their mean wavenumber, weighted by the intensities of r²SCAN+rVV10's modes. Another method's modes, and those with every moving H replaced by D, are matched by overlap, and left out where that is poor. Modes under 300 cm⁻¹ aren't given, nor the slab's own, nor most that are dark because like groups move out of phase. A band's coupling is the kinetic energy that the held neighbours would have as free masses, as a share of its own. It's stated from 4%, where the band is less sure, and the band is left out from 8%, or from 30% for a ligand's own motion. Some that are given still lie among the slab's own phonons, and would mix with them.", "assignments": "Our code makes the assignments, by each bond's share of the potential energy and the bends' kinetic energies. Shares are rough for bends, and for bonds in a ring or a bridge, so a name with a share under half is unsure too. “On” lists a group's bonded neighbours, and a dash says nothing of a bond's order. A force constant is the Cartesian one between the bond's two atoms, along the bond, and not a valence one.", "intensities": "An intensity is the usual double-harmonic one, per mole of cells, for only the named directions of the field. The normal one is from the slope of the whole cell's dipole, so it includes the slab's screening, and is that for a field in the vacuum. The in-plane one sums both directions, from PBEsol's Born charges by perturbation theory, with no dipole correction. These are rough on so few k-points, and what their sum misses zero by is taken off the slab's own heavy atoms."}, "known_errors": ["Against 27 measured bands of groups on oxides and nitrides, mostly as powders or films, r²SCAN+rVV10's wavenumbers (with anharmonicity for stretches of H, and otherwise harmonic) are a median 1.5% off, or 27 cm⁻¹, with 11 too high. 25 are within 6%, and the worst is 9% off. Of 24 differences of 20 cm⁻¹ or more between like bands, 19 have the right sign, and their median error is 60%. 2 more measured bands couldn't be matched with a calculated one. 1 hadn't finished, and couldn't turn the verdict. That missed our marks, which were a median of 2.5%, nine in ten within 6%, four signs in five, and differences to 50%.", "Intensities weren't checked on surfaces. In 21 measured bands of 8 small gases, r²SCAN+rVV10's are a median 18% off, and lie between 0.7 and 1.6 times the measured ones, which are themselves unsure by 10 to 20%.", "On 10 structures, letting one more shell of atoms move moved the bands above 1200 cm⁻¹ by a median of under 0.1% (at most 0.9%), and moved or split the lower ones by a median 0.7% (at most 7.4%). The former's intensities of over 10 km/mol changed by a median of under 1% (at most 87%).", "On 10 structures, a cutoff of 800 eV with finer grids (or on a metal a finer k-mesh and semicore shells) moved the bands above 1200 cm⁻¹ by a median 0.4% (at most 0.9%), and moved or split the lower ones by a median 0.2% (at most 2.1%). The former's intensities of over 10 km/mol changed by a median 3% (at most 25%).", "Wavenumbers are unscaled, and are for this one structure at rest, with its periodic images moving in phase. Overtones, Fermi resonances, line widths, temperature, other conformers and sites, and coupling to groups that are held are all left out."], "on_this_surface": {"moving_atoms": "Ti₆F₆", "modes_given": "6 of 36", "bands": [{"assignment": "Ti–F stretch of F on Ti", "at": "F109 F110 F111 F112 F113 F114", "modes": 6, "harmonic_per_cm": {"r²SCAN+rVV10": 769, "rev-vdW-DF2": 743, "PBEsol": 757}, "range_per_cm": [750, 813], "by_field_per_cm": {"normal": 813, "in_plane": 759}, "normal_intensity_km_per_mol": {"r²SCAN+rVV10": 210, "rev-vdW-DF2": 190, "PBEsol": 190}, "in_plane_intensity_km_per_mol": {"PBEsol": 940}, "bond_Å": {"r²SCAN+rVV10": 1.741, "rev-vdW-DF2": 1.752, "PBEsol": 1.741}, "force_constant_eV_per_Å2": 27.8}], "agreement": "rev-vdW-DF2's wavenumbers lie a mean 3.4% below r²SCAN+rVV10's. PBEsol's wavenumbers lie a mean 1.6% below r²SCAN+rVV10's.", "positions_Å": "Ti97 11.32 9.84 13.44; Ti98 18.87 5.20 13.42; Ti99 15.10 5.20 13.42; Ti100 15.10 9.84 13.44; Ti101 7.55 9.84 13.44; Ti102 11.32 5.20 13.42; F109 11.32 8.82 14.85; F110 18.87 6.25 14.81; F111 15.09 8.82 14.85; F112 15.10 6.25 14.81; F113 7.55 8.82 14.85; F114 11.32 6.25 14.81"}, "run_times": ["r²SCAN+rVV10 relaxation in VASP, after a rough warm-up in PBEsol, 2 runs (114 atoms): 3,908 to 24,459 s each on 32 vCPUs (AMD EPYC).", "r²SCAN+rVV10 force constants and dipole derivatives by finite differences in VASP, after a rough warm-up in PBEsol, 2 runs (114 atoms): 6,471 to 15,861 s each on 32 vCPUs (AMD EPYC).", "rev-vdW-DF2 relaxation in VASP, after a rough warm-up in PBEsol, 2 runs (114 atoms): 2,513 to 21,500 s each on 32 vCPUs (AMD EPYC, Intel Xeon).", "rev-vdW-DF2 force constants and dipole derivatives by finite differences in VASP, after a rough warm-up in PBEsol (114 atoms): 13,436 s on 32 vCPUs (Intel Xeon).", "PBEsol relaxation in VASP, after a rough warm-up in PBEsol (114 atoms): 15,090 s on 32 vCPUs (AMD EPYC).", "PBEsol force constants and dipole derivatives by finite differences in VASP, after a rough warm-up in PBEsol (114 atoms): 10,557 s on 32 vCPUs (AMD EPYC).", "PBEsol Born charges by perturbation theory in VASP, after a rough warm-up in PBEsol (114 atoms): 4,540 s on 32 vCPUs (Intel Xeon)."]}